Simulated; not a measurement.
{"formula": "SiC", "space_group": "P6_3mc", "property": "a dopant's or impurity's charge states, levels and formation energy", "of": {"defect": "Nb on Si's site", "site": ["Si", "2a", 0, 0, 0]}, "series": ["Guests on Si's site in SiC (P6_3mc)", "Nb on Si's site in different crystals"], "results": {"r²SCAN": {"method": {"name": "r²SCAN supercell at one k-point, searched from several starting structures in PBEsol, corrected for its size, and set against HSE06's band edges, with the energies of the states that are stable or nearly so from a larger supercell of 184 atoms", "program": "VASP 6.6.1 for the supercells and the alignment of the band edges, and our DFT code for the host's permittivities, gap in HSE06 and competing phases, with our own scripts for the search, the relaxations and the size correction", "known_error": "As it's run here, against 33 measured levels of 4d and 5d metals on a site (21 in Si or Ge), this method was 0.18 eV off on average, or 14% of the gap (35% at worst), and mostly too high, where guessing mid-gap is 26% off. Any that it didn't find in the gap (5) count as at its edge. That passed our mark. The tests of the method as it's run here weren't blind: the calculation, and our rules for which values count, were refined after results on those cases had been seen, though nothing was fitted to them. Formation energies were checked only for 8 interstitial 3d metals in Si, and were 0.43 eV (16%) from measured ones on average, and mostly too low.", "formation_energies": "They are VASP's, all raised by 0.01 eV, which is our DFT code's difference from it on single points at a charge of +1, each with its own elements. That is because VASP's PAW files here are lighter."}, "values": {"host_band_gap_in_HSE06_eV": 3.14, "stable_charges": [1, 0, -1], "transition_levels": [{"charges": "+1/0", "above_valence_band_eV": 2.26, "below_conduction_band_eV": 0.88}, {"charges": "0/-1", "above_valence_band_eV": 2.89, "below_conduction_band_eV": 0.25}], "formation_energy_with_fermi_level_at_valence_band_top_eV": {"+1": 1.7, "0": 3.96, "-1": 6.85, "-2": 10.7}, "formation_energy_with_fermi_level_in_mid_gap_eV": 3.27, "growth_for_these_energies": {"favours_the_defect": "most", "chemical_potentials_from_elements_at_0_K_eV": {"Nb": -1.28, "Si": -0.59}, "in_equilibrium_with": ["elemental C", "solid Nb₆C₅ from the Materials Project"]}, "unpaired_electrons": {"+1": 0, "0": 1, "-1": 2}, "capture_of_a_carrier": {"charge_before": 0, "captures": "hole", "zero_phonon_line_eV": 2.26, "relaxation_energy_eV": 0.36, "mean_phonon_energy_meV": 84, "huang_rhys_factor": 4.3, "classical_barrier_to_nonradiative_capture_eV": 2.5, "emission_peak_if_radiative_eV": 1.9, "emission_width_at_300_K_eV": 0.43}}, "bader_charges": {"method": "Bader's partition of r²SCAN's density in our DFT code, on VASP's structures and spins, in units of e. They are usually much smaller than formal charges.", "by_the_cell's_charge": {"+1": {"guest": 2.03, "atom_that_it_replaces": 2.9, "nearest_neighbours": [{"element": "C", "count": 4, "mean_charge": -2.54, "in_the_perfect_crystal": -2.89}]}, "0": {"guest": 1.81, "atom_that_it_replaces": 2.9, "nearest_neighbours": [{"element": "C", "count": 4, "mean_charge": -2.64, "in_the_perfect_crystal": -2.89}]}, "−1": {"guest": 1.59, "atom_that_it_replaces": 2.9, "nearest_neighbours": [{"element": "C", "count": 4, "mean_charge": -2.72, "in_the_perfect_crystal": -2.89}]}}}, "second_code": {"method": "Our DFT code repeated the stable states in r²SCAN as single points on VASP's structures and spins, with its own PAW files and its own energies of the elements. It then searched each for a lower electronic state, with the spin free and the atoms held. The structures, the band edges, any change in a larger supercell and any hydrogen-like estimate are taken from the first calculation, so those aren't checked.", "levels_above_valence_band": {"(+1/0)": {"VASP_eV": 2.26, "dft_eV": 2.26, "difference_as_percent_of_the_gap": -0.1}, "(0/−1)": {"VASP_eV": 2.89, "dft_eV": 2.88, "difference_as_percent_of_the_gap": -0.4}}, "formation_energy_from_the_elements_in_mid_gap": {"VASP_eV": 2.57, "dft_eV": 2.58, "difference_as_percent": 0.5}, "search_by_charge": {"+1": "It found no state more than 0.05 eV lower.", "0": "It found no state more than 0.05 eV lower.", "−1": "It found no state more than 0.05 eV lower."}}, "g0w0": {"method": "Our DFT code ran G₀W₀ from r²SCAN, without spin–orbit coupling, on the host's own cell, with a k-mesh of 6×6×2, and on the defect's closed shells, with the supercell's 96 sites and one k-point. A closed shell's quasiparticle gives the level with the atoms held, and our own code corrects that for the cell's size, taking its charge as a point. VASP's energy of the relaxation that follows is added where an electron leaves, and subtracted where one arrives. A level that takes several electrons at once is the mean of its steps. These levels weren't converged in the cell's size or checked against measurements, and a d or f level can depend strongly on the functional from which G₀W₀ starts.", "host's_gap_eV": 3.47, "levels": {"(+1/0)": {"r²SCAN's_level_as_percent_of_HSE06's_gap": 72, "G₀W₀'s_level_above_its_valence_band_eV": 2.29, "as_percent_of_its_gap": 66, "steps": [{"from_charge": 1, "to_charge": 0, "G₀W₀'s_level_with_the_atoms_held_eV": 2.6, "r²SCAN's_relaxation_energy_eV": 0.32, "change_in_a_larger_supercell_eV": 0.01}]}}}}, "HSE06": {"method": {"name": "HSE06 supercell at one k-point, with the atoms relaxed from where r²SCAN left them after a search in PBEsol, and corrected for its size, with r²SCAN's changes of energy in a larger supercell of 184 atoms", "program": "Our DFT code, after the semilocal runs in VASP 6.6.1, with our own scripts for the search, the relaxations and the size correction", "known_error": "As it's run here, against 33 measured levels of 4d and 5d metals on a site (21 in Si or Ge), this method was 0.12 eV off on average, or 10% of the gap (32% at worst), and mostly too high, where guessing mid-gap is 26% off. Any that it didn't find in the gap (6) count as at its edge. That passed our mark. The tests of the method as it's run here weren't blind: the calculation, and our rules for which values count, were refined after results on those cases had been seen, though nothing was fitted to them."}, "values": {"host_band_gap_eV": 3.14, "stable_charges": [1, 0, -1], "transition_levels": [{"charges": "+1/0", "above_valence_band_eV": 2.09, "below_conduction_band_eV": 1.04}, {"charges": "0/-1", "above_valence_band_eV": 2.78, "below_conduction_band_eV": 0.36}], "capture_of_a_carrier": {"charge_before": 0, "captures": "hole", "zero_phonon_line_eV": 2.09, "relaxation_energy_eV": 0.37, "mean_phonon_energy_meV": 86, "huang_rhys_factor": 4.3, "classical_barrier_to_nonradiative_capture_eV": 2.01, "emission_peak_if_radiative_eV": 1.72, "emission_width_at_300_K_eV": 0.44}}}, "DD-RSH-CAM": {"method": {"name": "DD-RSH-CAM supercell at one k-point, with the atoms relaxed from where r²SCAN left them after a search in PBEsol, and corrected for its size, with r²SCAN's changes of energy in a larger supercell of 184 atoms", "program": "Our DFT code, after the semilocal runs in VASP 6.6.1, with our own scripts for the search, the relaxations and the size correction", "known_error": "As it's run here, against 31 measured levels of 4d and 5d metals on a site (21 in Si or Ge), this method was 0.17 eV off on average, or 13% of the gap (32% at worst), and mostly too high, where guessing mid-gap is 25% off. Any that it didn't find in the gap (6) count as at its edge. That passed our mark. It gave no value for 2 more. The tests of the method as it's run here weren't blind: the calculation, and our rules for which values count, were refined after results on those cases had been seen, though nothing was fitted to them."}, "values": {"host_band_gap_eV": 3.34, "stable_charges": [1, 0, -1], "transition_levels": [{"charges": "+1/0", "above_valence_band_eV": 2.22, "below_conduction_band_eV": 1.12}, {"charges": "0/-1", "above_valence_band_eV": 2.9, "below_conduction_band_eV": 0.44}], "capture_of_a_carrier": {"charge_before": 0, "captures": "hole", "zero_phonon_line_eV": 2.22, "relaxation_energy_eV": 0.37, "mean_phonon_energy_meV": 86, "huang_rhys_factor": 4.3, "classical_barrier_to_nonradiative_capture_eV": 2.34, "emission_peak_if_radiative_eV": 1.85, "emission_width_at_300_K_eV": 0.43}}}}, "agreement": "The functionals r²SCAN, HSE06 and DD-RSH-CAM agree that this defect can turn positive (a donor level) or negative (an acceptor level), and that it is stable at a charge of +1, 0 and −1. A level counts here however deep it is, and needn't dope the crystal. Of the levels that can be compared, (+1/0) differs most: r²SCAN, HSE06 and DD-RSH-CAM put it 72%, 67% and 66% of the way up their gaps, and differ by 6% of the gap. These results aren't independent: the hybrids start from r²SCAN's structures and spins, or from each other's, and try no other charge, and r²SCAN takes HSE06's band edges.", "formation_energy_from_the_elements_in_mid_gap": {"about": "The guest comes from its element at 0 K, and any atom that it replaces returns to its own, so no compound limits their chemical potentials. The Fermi level is in the middle of HSE06's gap, and each method has its own lowest charge there. The elements have r²SCAN's structures and magnetic orders in each method, but for weak moments and moves worth under 0.05 eV, and any change that r²SCAN found in a larger supercell is added in each. Unless it's noted otherwise, the r²SCAN and rev-vdW-DF2 values are VASP's, shifted by our DFT code's difference from it on single points in r²SCAN. The HSE06 value comes from the same code and supercells as its levels, with no dispersion forces. The rev-vdW-DF2 value comes from single points in VASP on r²SCAN's structures and spins, at each charge within 0.5 eV of the lowest in r²SCAN. HSE06's and rev-vdW-DF2's formation energies haven't been checked against measurements. HSE06's value rests on elemental Nb, and a hybrid is poorly suited to a metal with partly filled d bands.", "r²SCAN": {"program": "VASP, shifted towards our DFT code", "charge": 1, "energy_eV": 2.58}, "HSE06": {"program": "our DFT code", "charge": 1, "energy_eV": 2.73, "by_charge_with_fermi_level_at_valence_band_top_eV": {"+1": 1.16, "0": 3.25, "−1": 6.03}}, "rev-vdW-DF2": {"program": "VASP, shifted towards our DFT code", "charge": 1, "energy_eV": 2.86}, "agreement": {"on_the_sign": "they agree", "spread_eV": 0.28, "spread_as_percent_of_the_mean_size": 10}}, "explaining_quantities": {"about": "These are for the first supercell, and the charges that came out stable, except those whose energy is only an estimate. Each functional relaxes from the last one's structure, and stops once it's predicted to gain under 8 meV more (16 in r²SCAN, after its first step), so distances may be a few hundredths of an Å off its own minimum, or still the last one's. One k-point can split bonds that should be equal, by as much as 6% for a soft centre in a narrow gap, and so a splitting of that size doesn't show a real distortion. A guest's move off its site may be false too. Orbitals are Kohn–Sham ones at the supercell's one k-point, which misses the band edges, and count from that functional's own valence-band top with no correction for the cell's charge, so they aren't transition levels. The nearest atoms needn't all be bonded.", "host_band_edges_on_r²SCAN's_structure_with_the_mean_potentials_aligned": {"r²SCAN": {"valence_band_top_eV": 0.0, "conduction_band_bottom_eV": 2.61}, "HSE06": {"valence_band_top_eV": -0.48, "conduction_band_bottom_eV": 2.66}}, "host_static_permittivity_in_r²SCAN_principal_values": [9.8, 9.8, 10.4], "r²SCAN": {"moments_and_shares": "within VASP's atomic spheres", "nearest_atoms_of_the_replaced_atom_Å": {"C": [1.88, 1.88, 1.88, 1.89]}, "by_charge": {"+1": {"no_atom_moved_in_this_functional": true, "nearest_atoms_Å": {"C": [2.02, 2.02, 2.02, 2.04]}, "guest_off_its_site_Å": 0.06, "largest_move_of_a_host_atom_Å": 0.16, "the_cell's_moment_μB": 0, "highest_filled_orbital": {"eV": -0.26, "percent_on_the_guest": 1}, "lowest_empty_orbital": {"eV": 2.07, "percent_on_the_guest": 75}}, "0": {"nearest_atoms_Å": {"C": [2.04, 2.05, 2.09, 2.13]}, "guest_off_its_site_Å": 0.15, "largest_move_of_a_host_atom_Å": 0.23, "the_cell's_moment_μB": 1, "moment_on_the_guest_μB": 0.64, "highest_filled_orbital": {"eV": 1.82, "percent_on_the_guest": 76}, "lowest_empty_orbital": {"eV": 2.39, "percent_on_the_guest": 76}}, "-1": {"nearest_atoms_Å": {"C": [2.09, 2.09, 2.09, 2.23]}, "guest_off_its_site_Å": 0.27, "largest_move_of_a_host_atom_Å": 0.28, "the_cell's_moment_μB": 2, "moment_on_the_guest_μB": 1.15, "highest_filled_orbital": {"eV": 2.13, "percent_on_the_guest": 76}, "lowest_empty_orbital": {"eV": 2.94, "percent_on_the_guest": 30}}}}, "HSE06": {"moments_and_shares": "Hirshfeld's and Voronoi's, in our DFT code", "nearest_atoms_of_the_replaced_atom_Å": {"C": [1.88, 1.88, 1.88, 1.89]}, "by_charge": {"+1": {"nearest_atoms_Å": {"C": [2.01, 2.01, 2.01, 2.03]}, "guest_off_its_site_Å": 0.06, "largest_move_of_a_host_atom_Å": 0.15, "the_cell's_moment_μB": 0, "highest_filled_orbital": {"eV": -0.27, "percent_on_the_guest": 1}, "lowest_empty_orbital": {"eV": 2.78, "percent_on_the_guest": 48}}, "0": {"nearest_atoms_Å": {"C": [2.03, 2.03, 2.07, 2.12]}, "guest_off_its_site_Å": 0.16, "largest_move_of_a_host_atom_Å": 0.22, "the_cell's_moment_μB": 1, "moment_on_the_guest_μB": 0.66, "highest_filled_orbital": {"eV": 1.73, "percent_on_the_guest": 54}, "lowest_empty_orbital": {"eV": 3.18, "percent_on_the_guest": 47}}, "-1": {"nearest_atoms_Å": {"C": [2.07, 2.08, 2.08, 2.22]}, "guest_off_its_site_Å": 0.28, "largest_move_of_a_host_atom_Å": 0.27, "the_cell's_moment_μB": 2, "moment_on_the_guest_μB": 1.22, "highest_filled_orbital": {"eV": 2.13, "percent_on_the_guest": 51}, "lowest_empty_orbital": {"eV": 3.46, "percent_on_the_guest": 10}}}}, "DD-RSH-CAM": {"moments_and_shares": "Hirshfeld's and Voronoi's, in our DFT code", "nearest_atoms_of_the_replaced_atom_Å": {"C": [1.88, 1.88, 1.88, 1.89]}, "by_charge": {"+1": {"nearest_atoms_Å": {"C": [2.01, 2.01, 2.01, 2.03]}, "guest_off_its_site_Å": 0.05, "largest_move_of_a_host_atom_Å": 0.14, "the_cell's_moment_μB": 0, "highest_filled_orbital": {"eV": -0.28, "percent_on_the_guest": 1}, "lowest_empty_orbital": {"eV": 3.08, "percent_on_the_guest": 46}}, "0": {"nearest_atoms_Å": {"C": [2.03, 2.03, 2.07, 2.11]}, "guest_off_its_site_Å": 0.16, "largest_move_of_a_host_atom_Å": 0.21, "the_cell's_moment_μB": 1, "moment_on_the_guest_μB": 0.67, "highest_filled_orbital": {"eV": 1.66, "percent_on_the_guest": 53}, "lowest_empty_orbital": {"eV": 3.46, "percent_on_the_guest": 45}}, "-1": {"nearest_atoms_Å": {"C": [2.07, 2.08, 2.08, 2.21]}, "guest_off_its_site_Å": 0.27, "largest_move_of_a_host_atom_Å": 0.27, "the_cell's_moment_μB": 2, "moment_on_the_guest_μB": 1.23, "highest_filled_orbital": {"eV": 2.07, "percent_on_the_guest": 51}, "lowest_empty_orbital": {"eV": 3.7, "percent_on_the_guest": 9}}}}}, "structure": {"host": {"relaxed_in": "r²SCAN", "relaxed_by": "our DFT code", "cell": {"a": 3.078, "c": 10.077}, "sites": [["Si", "2a", 0, 0, 0], ["Si", "2b", "1/3", "2/3", 0.2501], ["C", "2a", 0, 0, 0.1874], ["C", "2b", "1/3", "2/3", 0.4381]], "starting_structure": "a calculated one from the Alexandria database"}, "defect_in_r²SCAN": {"supercell_vectors_Å": [[0.0, 0.0, 10.077], [9.233, 5.331, 0.0], [0.0, 10.662, 0.0]], "the_16_nearest_atoms_from_the_guest_by_charge_Å": {"+1": [["C", -1.66, 0.97, -0.61], ["C", 0.01, -1.92, -0.61], ["C", 1.67, 0.96, -0.61], ["C", 0.01, 0.0, 2.04], ["C", 0.0, 0.0, -3.05], ["Si", -1.56, 0.91, -2.5], ["Si", 0.01, -1.81, -2.5], ["Si", 1.58, 0.91, -2.49], ["Si", -3.12, -0.01, 0.07], ["Si", -1.56, -2.7, 0.07], ["Si", -1.55, 2.72, 0.07], ["Si", 1.56, 2.71, 0.07], ["Si", 1.58, -2.7, 0.07], ["Si", 3.13, -0.01, 0.07], ["Si", -1.56, -0.9, 2.6], ["Si", 0.0, 1.81, 2.6]], "0": [["C", 0.07, -1.97, -0.54], ["C", -1.67, 1.05, -0.54], ["C", 1.74, 1.01, -0.55], ["C", 0.03, 0.02, 2.13], ["C", 0.05, 0.03, -2.94], ["Si", 0.05, -1.8, -2.4], ["Si", -1.54, 0.95, -2.4], ["Si", 1.63, 0.95, -2.4], ["Si", -1.51, -2.68, 0.15], ["Si", -3.08, 0.04, 0.15], ["Si", 1.62, -2.69, 0.15], ["Si", -1.52, 2.75, 0.15], ["Si", 3.16, 0.04, 0.15], ["Si", 1.61, 2.72, 0.15], ["Si", -1.51, -0.87, 2.69], ["Si", 1.58, -0.86, 2.67]], "-1": [["C", 1.77, 1.02, -0.42], ["C", 0.0, -2.05, -0.42], ["C", -1.78, 1.02, -0.42], ["C", 0.0, 0.0, 2.23], ["C", 0.0, 0.0, -2.79], ["Si", 1.6, 0.92, -2.25], ["Si", -1.6, 0.92, -2.25], ["Si", 0.0, -1.84, -2.25], ["Si", 1.58, 2.7, 0.28], ["Si", 3.12, 0.02, 0.28], ["Si", 1.54, -2.72, 0.28], ["Si", -1.58, 2.7, 0.28], ["Si", -1.55, -2.72, 0.28], ["Si", -3.13, 0.02, 0.28], ["Si", 0.0, 1.76, 2.79], ["Si", 1.52, -0.88, 2.79]]}}}, "notes": {"on all the methods": ["Charges from +1 to −3 were calculated, in a supercell of 96 atoms whose images lie 10.1 Å apart. There, at one mean-value k-point, away from Γ, VASP relaxed 54 defect structures with PBEsol, and then, with r²SCAN, the best at each charge that the defect held. A relaxation stops, often at its first step in the second functional, once it is predicted to gain under 4 meV more in the first or 8 meV in the second (16 after its first step), and that gain is counted. One that runs out of steps may have up to 50 meV left. The size correction (after Kumagai and Oba) uses a static permittivity of 9.8 to 10.4 by axis. Of the structures in PBEsol, 12 began from random distortions on the reported site, at charges of +1, 0 and −1. Where PBEsol left other forms near the best there, the lowest few were relaxed in r²SCAN too. That stage found no clearly lower state that is counted. Each of two sites of Si had its own search through the charges. The numbers here are for the site Si1, on which the defect costs least in r²SCAN, to within 0.05 eV, at a charge of 0.", "The levels on the other site are only for information, and are from r²SCAN's energies in the first supercell, counted from HSE06's valence-band top. On Si2 it costs 0.12 eV more in mid-gap, and has (+1/0) at 2.26 eV; (0/−1) at 2.93 eV.", "Only the nearest neighbours are listed, so longer bonds may be left out.", "An element's sites are numbered in the order in which the structure lists them.", "Every value leaves out spin–orbit coupling, which in r²SCAN hardly changes the host's gap.", "The host was relaxed with its symmetry kept. On a coarser k-mesh that both codes took, VASP's gap with the supercell's PAW files differs from our DFT code's in HSE06 by +0.004 eV (+0.1%), and in DD-RSH-CAM by +0.027 eV (+0.8%).", "DD-RSH-CAM's share of exact exchange comes from the electronic permittivity in r²SCAN, and wasn't made self-consistent. Fitted to the screening in the random-phase approximation on r²SCAN's bands, its inverse range is 1.45 Å⁻¹.", "The search can still miss a lower structure. In 91 settled defects of a random sample, twelve further random starting structures at each charge that they held lowered the least energy at some Fermi level by over 0.1 eV in 11, in r²SCAN's first supercell. The median of those falls was 0.4 eV (17% of the gap), and the largest 1.9 eV. Counting unstable charges too, 27 of 424 states fell by over 0.1 eV. This record's values include no such further random structures.", "To scale any error here, 0.1 eV is 3.2% of this crystal's gap in HSE06. The tests and other runs of ours that the methods' notes cite mostly used earlier builds of the programs."], "on r²SCAN": ["Aligned by the mean electrostatic potential, HSE06's valence-band top lies 0.48 eV below r²SCAN's, and its conduction-band bottom 0.05 eV above r²SCAN's, whose gap is 2.61 eV with the supercell's settings. Unless it is said below, a deep level stays put while those edges move, so its depth changes by that edge's shift.", "With r²SCAN, VASP also relaxed the states that are stable or nearly so in a larger supercell, of 184 atoms whose images lie 13.0 Å apart, and corrected them likewise. That changed their energies by −0.06 eV at +1, −0.05 eV at 0 and −0.09 eV at −1. The results include those changes, while the structures and the relaxation that follows a capture are the first cell's. Any other charge takes the change of the nearest one that was repeated. Counting from the valence-band top, the first cell alone gave (+1/0) at 2.25 eV; (0/−1) at 2.92 eV.", "At a charge of +1, it has 4 C at 2.02 Å, where Si had 4 C at 1.88 Å. At a charge of 0, with one unpaired electron and 83% of the atoms' spin on one Nb, it has 4 C at 2.04 to 2.13 Å, where Si had 4 C at 1.88 Å. At a charge of −1, with two unpaired electrons and 83% of the atoms' spin on one Nb, it has 4 C at 2.09 to 2.23 Å, where Si had 4 C at 1.88 Å, and lies 0.3 Å off the site.", "At a charge of 0 the defect can capture a hole from the valence-band top, which frees 2.26 eV. The atoms then move, by 1.1 amu^½ Å in mass-weighted distance, and give 0.36 eV to phonons, so the emission peaks at 1.90 eV. Of that relaxation, 0.10 eV is the correction for the cell's size, mostly for the ions' polarisation beyond it. The motion and its forces are only those within the cell. By the forces that set off that motion, the phonons' mean energy is 84 meV, and so the Huang–Rhys factor is 4.3. That makes the band 0.41 eV wide at half its height in the cold, and 0.43 eV at 300 K. The two states' parabolas cross 2.5 eV up, which is the classical barrier to capture without light. Any error in HSE06's gap passes into these energies. Stiff modes rule the phonons' mean energy, so the Huang–Rhys factor is a lower bound. This isn't the light of a transition within Nb's own d or f shells, which wasn't calculated. In our tests of an earlier version of this method in GaN, emission peaks were 0.15 to 0.9 eV too low, or 4 to 26% of its gap.", "Where Nb has a partly filled d or f shell, its levels are less sure, since r²SCAN misplaces such a shell.", "With the Fermi level at the valence-band top, the formation energy is 14.93 eV at a charge of −3. By these runs that charge is never stable, and in a larger cell the defect may not keep it.", "At a charge of −2, where it isn't stable, the last carriers may be the band's own, which only so small a cell holds near the defect. HSE06 often makes so wide a gap too narrow, by a few tenths of an eV or, in the widest, by over 2 eV, so levels may lie further from one edge or both than is given, and one just inside the true gap may be missed. The edges' error also passes into the formation energies of charged states, and of those with a shallow or localised carrier.", "The chemical potentials rest on energies at 0 K in r²SCAN, by our DFT code, of the elements, the host and any competing phases, each relaxed within its symmetry and searched for lower magnetic states in small cells. Those phases were picked from lists of known and predicted crystals by earlier calculations and learned potentials' estimates, so one may have been missed. Unmeasured cells that seem to be only the host with a little of the guest weren't counted."], "on HSE06": ["Our DFT code then relaxed the perfect cell and five of the defect's structures in HSE06, on the same lattice. The perfect cell's atoms hardly moved. The valence-band top and the gap of 3.14 eV are HSE06's by our DFT code for the crystal's own cell, whose atoms were relaxed likewise, but on a k-mesh and with its symmetry kept. That hardly changed the gap.", "At each structure's end our DFT code searched for a lower electronic state, with the net spin free. The atoms were held in that search, so it can miss a state that is lower only once they have moved. For the states that count it found none more than 0.03 eV lower.", "With r²SCAN, VASP also relaxed the states that are stable or nearly so in a larger supercell, of 184 atoms whose images lie 13.0 Å apart, and corrected them likewise. That changed their energies by −0.06 eV at +1, −0.05 eV at 0 and −0.09 eV at −1. HSE06 wasn't run in that cell, and its energies at those charges are given the same changes. Any other charge takes the change of the nearest one that was repeated.", "As the Fermi level rises through the gap, the defect's charge goes from +1 to 0, then −1. (+1/0) lies 2.09 eV above the valence-band top and 1.04 eV below the conduction-band bottom. (0/−1) lies 2.78 eV above the valence-band top and 0.36 eV below the conduction-band bottom.", "Counting from the valence-band top, the study from r²SCAN's energies, in the same gap, has (+1/0) at 2.26 eV; (0/−1) at 2.89 eV.", "At a charge of +1, it has 4 C at 2.02 Å, where Si had 4 C at 1.88 Å. At a charge of 0, with one unpaired electron and 67% of the atoms' spin on one Nb, it has 4 C at 2.03 to 2.12 Å, where Si had 4 C at 1.88 Å. At a charge of −1, with two unpaired electrons and 61% of the atoms' spin on one Nb, it has 4 C at 2.07 to 2.22 Å, where Si had 4 C at 1.88 Å, and lies 0.3 Å off the site.", "The defect's own relaxation in HSE06 gained 0.00 eV at +1, 0.01 eV at 0, 0.01 eV at −1, 0.00 eV at −2 and 0.01 eV at −3.", "At a charge of 0 the defect can capture a hole from the valence-band top, which frees 2.09 eV. The atoms then move, by 1.2 amu^½ Å in mass-weighted distance, and give 0.37 eV to phonons, so the emission peaks at 1.72 eV. Of that relaxation, 0.11 eV is the correction for the cell's size, mostly for the ions' polarisation beyond it. The motion and its forces are only those within the cell. By the forces that set off that motion, the phonons' mean energy is 86 meV, and so the Huang–Rhys factor is 4.3. That makes the band 0.42 eV wide at half its height in the cold, and 0.44 eV at 300 K. The two states' parabolas cross 2.0 eV up, which is the classical barrier to capture without light. Any error in HSE06's gap passes into these energies. Stiff modes rule the phonons' mean energy, so the Huang–Rhys factor is a lower bound. This isn't the light of a transition within Nb's own d or f shells, which wasn't calculated. This hybrid's light, as it's calculated here, wasn't checked against measurement.", "Where Nb has a partly filled d or f shell, its levels are less sure, since its starting structures and spins come from semilocal functionals, and a hybrid too can misplace such a shell.", "HSE06 often makes so wide a gap too narrow, by a few tenths of an eV or, in the widest, by over 2 eV, so levels may lie further from one edge or both than is given, and one just inside the true gap may be missed."], "on DD-RSH-CAM": ["Our DFT code then relaxed the perfect cell and five of the defect's structures in DD-RSH-CAM, on the same lattice. The perfect cell's atoms hardly moved. The valence-band top and the gap of 3.34 eV are DD-RSH-CAM's by our DFT code for the crystal's own cell, whose atoms were relaxed likewise, but on a k-mesh and with its symmetry kept. That hardly changed the gap. DD-RSH-CAM's share of exact exchange falls from 100% at short range to 15% at long range, which is the inverse of the crystal's electronic permittivity, and is half way between at 0.3 Å.", "At each structure's end our DFT code searched for a lower electronic state, with the net spin free. The atoms were held in that search, so it can miss a state that is lower only once they have moved. For the states that count it found none more than 0.03 eV lower.", "With r²SCAN, VASP also relaxed the states that are stable or nearly so in a larger supercell, of 184 atoms whose images lie 13.0 Å apart, and corrected them likewise. That changed their energies by −0.06 eV at +1, −0.05 eV at 0 and −0.09 eV at −1. DD-RSH-CAM wasn't run in that cell, and its energies at those charges are given the same changes. Any other charge takes the change of the nearest one that was repeated.", "As the Fermi level rises through the gap, the defect's charge goes from +1 to 0, then −1. (+1/0) lies 2.22 eV above the valence-band top and 1.12 eV below the conduction-band bottom. (0/−1) lies 2.90 eV above the valence-band top and 0.44 eV below the conduction-band bottom.", "Counting from the valence-band top, the study from r²SCAN's energies, in HSE06's gap of 3.1 eV, has (+1/0) at 2.26 eV; (0/−1) at 2.89 eV. That puts (+1/0) 0.88 eV and (0/−1) 0.25 eV below HSE06's conduction-band bottom.", "At a charge of +1, it has 4 C at 2.01 Å, where Si had 4 C at 1.88 Å. At a charge of 0, with one unpaired electron and 67% of the atoms' spin on one Nb, it has 4 C at 2.03 to 2.11 Å, where Si had 4 C at 1.88 Å. At a charge of −1, with two unpaired electrons and 62% of the atoms' spin on one Nb, it has 4 C at 2.07 to 2.21 Å, where Si had 4 C at 1.88 Å, and lies 0.3 Å off the site.", "The defect's own relaxation in DD-RSH-CAM gained 0.00 eV at +1, 0.01 eV at 0, 0.01 eV at −1, 0.01 eV at −2 and 0.01 eV at −3.", "At a charge of 0 the defect can capture a hole from the valence-band top, which frees 2.22 eV. The atoms then move, by 1.2 amu^½ Å in mass-weighted distance, and give 0.37 eV to phonons, so the emission peaks at 1.85 eV. Of that relaxation, 0.11 eV is the correction for the cell's size, mostly for the ions' polarisation beyond it. The motion and its forces are only those within the cell. By the forces that set off that motion, the phonons' mean energy is 86 meV, and so the Huang–Rhys factor is 4.3. That makes the band 0.42 eV wide at half its height in the cold, and 0.43 eV at 300 K. The two states' parabolas cross 2.3 eV up, which is the classical barrier to capture without light. Any error in DD-RSH-CAM's gap passes into these energies. Stiff modes rule the phonons' mean energy, so the Huang–Rhys factor is a lower bound. This isn't the light of a transition within Nb's own d or f shells, which wasn't calculated. This hybrid's light, as it's calculated here, wasn't checked against measurement.", "Where Nb has a partly filled d or f shell, its levels are less sure, since its starting structures and spins come from semilocal functionals, and a hybrid too can misplace such a shell."]}, "run_times": ["HSE06 single point, with a search for lower states, in our DFT code (96 atoms): 147 s on 8 vCPUs (AMD EPYC).", "HSE06 relaxation, with a search for lower states, in our DFT code, 5 runs (96 atoms): 65 to 1,222 s each on 8 vCPUs (AMD EPYC, Intel Xeon).", "HSE06 band edges of the host in our DFT code, 2 runs (8 atoms): 6 to 9 s each on 16 vCPUs (AMD EPYC).", "HSE06 relaxation of the host's own cell in our DFT code (8 atoms): 11 s on 8 vCPUs (AMD EPYC).", "HSE06 relaxation, with a search for lower states, in our DFT code (96 atoms): 18 s on one H200.", "DD-RSH-CAM single point, with a search for lower states, in our DFT code (96 atoms): 237 s on 8 vCPUs (AMD EPYC).", "DD-RSH-CAM relaxation, with a search for lower states, in our DFT code, 4 runs (96 atoms): 75 to 1,239 s each on 8 vCPUs (AMD EPYC, Intel Xeon).", "DD-RSH-CAM band edges of the host in our DFT code, 2 runs (8 atoms): 7 to 9 s each on 16 vCPUs (AMD EPYC).", "DD-RSH-CAM relaxation of the host's own cell in our DFT code (8 atoms): 19 s on 8 vCPUs (AMD EPYC).", "DD-RSH-CAM relaxation, with a search for lower states, in our DFT code, 2 runs (96 atoms): 32 to 46 s each on one H200.", "HSE06 single point, with a search for lower states, in our DFT code (96 atoms): 14 s on one H200.", "DD-RSH-CAM single point, with a search for lower states, in our DFT code (96 atoms): 14 s on one H200.", "HSE06 single point of a reference in our DFT code, 2 runs (1 to 2 atoms): 7 to 13 s each on 8 vCPUs (AMD EPYC).", "r²SCAN single point, with a search for lower states, in our DFT code, 4 runs (96 atoms): 39 to 142 s each on 8 vCPUs (AMD EPYC).", "r²SCAN single point of a reference in our DFT code, 2 runs (1 to 2 atoms): 2 to 4 s each on 8 vCPUs (AMD EPYC).", "G₀W₀ of the host in our DFT code (8 atoms): 7 s on 16 vCPUs (AMD EPYC).", "G₀W₀ of a doped supercell in our DFT code (96 atoms): 84 s on 16 vCPUs (AMD EPYC)."]}